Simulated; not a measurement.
{"formula": "Pd8AuAs2", "space_group": "C2/m", "property": "electric field gradients and quadrupole couplings", "method": {"name": "r²SCAN", "program": "dft", "known_error": "These runs use's own PAW data, which differ from the ground state's."}, "notes": ["The gradients are for atoms at rest. Vzz is the tensor's principal value of largest size. A coupling is the size of eQVzz/h, for the isotope's tabulated quadrupole moment Q (Stone, IAEA, INDC(NDS)-0833, 2021). A site's number counts its element's sites in the structure's order.", "Spin–orbit coupling is left out, which can move the gradients at and beside Au. In our tests it moved some heavy elements' by next to nothing, and Bi's in Bi₂Se₃ by over half."], "caution": "Some of these results are doubtful; see the notes after them.", "structure": {"cell": {"a": 7.406, "b": 11.062, "c": 4.476, "beta": 106.47}, "sites": [["Pd", "4g", 0, 0.2438, 0], ["Pd", "4i", 0.3825, 0, 0.1786], ["Pd", "8j", 0.1958, 0.1253, 0.5932], ["Au", "2a", 0, 0, 0], ["As", "4h", 0, 0.3222, 0.5]], "relaxed_in": "r²SCAN", "starting_structure": "a calculated one from the Alexandria database"}, "values": {"sites": {"Pd1": {"Vzz_1e21_V_per_m2": null}, "Pd2": {"Vzz_1e21_V_per_m2": null}, "Pd3": {"Vzz_1e21_V_per_m2": null}, "Au": {"Vzz_1e21_V_per_m2": 1.93, "asymmetry": 0.77, "Vzz_axis": "at 90° to its shortest bond (to Pd)", "isotope": "197Au", "quadrupole_coupling_size_MHz": 25.6, "highest_NQR_line_MHz": 14.0}, "As": {"Vzz_1e21_V_per_m2": -5.09, "asymmetry": 0.93, "isotope": "75As", "quadrupole_coupling_size_MHz": 38.3, "highest_NQR_line_MHz": 21.7}}}, "ground_state": {"method": "r²SCAN", "program": "dft", "energy_above_hull_meV_per_atom": 37, "magnetic_order": "none"}, "notes_on_the_results": {"notes": ["In 10²¹ V/m², Vzz comes out as +5.59 (asymmetry 0.17) at Pd1, +6.95 (asymmetry 0.80) at Pd2 and +3.95 (asymmetry 0.98) at Pd3. That isn't given as a value, since it's what is left of large parts that cancel, on which our codes have disagreed.", "By Löwdin's projections in the DFT code, Au's d orbitals hold 9.75 electrons, and dxy + dx²−y² − (dxz + dyz)/2 − dz² is −0.02, with z along the axis of Vzz. These counts move charge from anions to cations, so they compare only between sites with like neighbours, and to about 0.03 electron. A positive imbalance makes Vzz more positive, but uneven p orbitals, which aren't counted, often outweigh it.", "The gradient at Au is less sure than the known error says. Those of linear gold(I) were 11 to 38% too small, and those of square-planar gold(III) up to 1.9 mm/s off, most of all where the measured one is near zero.", "At As, a coarser mesh of k-points may change the gradient by up to a quarter, or by 0.04 × 10²¹ V/m² where it is small.", "Where the asymmetry is near 1, Vzz's sign and axis say little."]}, "run_times": {"this_property": ["r²SCAN single point with electric field gradients (11 atoms, 1,134 k-points): 84 s on 16 vCPUs (Intel Xeon).", "r²SCAN single point with electric field gradients on a coarser k-mesh as a check (11 atoms, 540 k-points): 2.7 min on 4 vCPUs (Intel Xeon).", "r²SCAN single point (11 atoms, 540 k-points): 31 s on 16 vCPUs (Intel Xeon).", "Together these used 41 vCPU-minutes."]}}